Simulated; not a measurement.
{"formula": "Ba2CuAgSb2", "space_group": "P-6m2", "property": "spin–orbit splittings at the band edges", "method": {"name": "r²SCAN with spin–orbit coupling", "program": "dft", "known_error": "In our tests on 11 semiconductors with no atom heavier than tellurium, r²SCAN's split-off energies were typically 5% under the measured ones (in Carrier and Wei, arXiv:cond-mat/0403409), while its gaps are usually too narrow, and its spin splittings have had only one test against measurement (Sakano et al., arXiv:1205.3005)."}, "notes": ["The bands, and so the gap, were made self-consistent with spin–orbit coupling, with no atom moved.", "The remaining notes are on the crystal's structure and ground state.", "With spin–orbit coupling a gap in r²SCAN+rVV10 is usually too narrow, so it needn't be nearer the real one than the gap without."], "caution": "The crystal's structure or ground state is in some doubt; see the notes after the results.", "values": {"r²SCAN_gap_without_the_coupling_eV": 0.18, "r²SCAN_gap_with_the_coupling_eV": 0.0}, "structure": {"cell": {"a": 4.724, "c": 9.33}, "sites": [["Ba", "2g", 0, 0, 0.2481], ["Cu", "1c", "1/3", "2/3", 0], ["Ag", "1f", "2/3", "1/3", 0.5], ["Sb", "1d", "1/3", "2/3", 0.5], ["Sb", "1e", "2/3", "1/3", 0]], "relaxed_in": "r²SCAN+rVV10", "starting_structure": "a calculated one from the Open Quantum Materials Database"}, "ground_state": {"method": "r²SCAN+rVV10", "program": "dft", "energy_above_hull_meV_per_atom": 18, "magnetic_order": "none"}, "notes_on_the_results": {"notes": ["With the coupling any gap is under 0.05 eV in this functional, so there are no band edges to tell of.", "HSE06 with the coupling keeps a gap, of 0.24 eV.", "The remaining notes are on the crystal's structure and ground state.", "In r²SCAN+rVV10, a gap as narrow as this crystal's is often half the real one, or less."]}, "run_times": {"this_property": ["r²SCAN single point, 2 runs (6 atoms): 6 s (75 k-points) and 11 s (256 k-points) on 4 vCPUs (AMD EPYC).", "r²SCAN single point with band energies, 2 runs (6 atoms, 196 k-points): 12 s (bands at 8 k-points) and 21 s (bands at 76 k-points) on 4 vCPUs (AMD EPYC).", "r²SCAN+SOC single point with band energies (6 atoms, 108 k-points, with a search for the band edges over many further k-points): 17 s on 16 vCPUs (AMD EPYC).", "Together these used 7.9 vCPU-minutes."]}}